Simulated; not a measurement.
{"formula": "CaAg6F8", "space_group": "R-3", "property": "band gap under pressure", "method": {"name": "r²SCAN, from cells of slightly less and more volume with the shape and atoms relaxed, at 0 K", "program": "dft", "known_error": "In our tests of r²SCAN on nine mostly stiff crystals without moments, the gap's dE/d ln V was on average 1.0 eV from the measured one and its dE/dP 7 meV per GPa, though a soft crystal's error per GPa can be many times that."}, "notes": ["The remaining notes are on the crystal's structure and ground state.", "r²SCAN puts Cu's and Ag's filled d levels too high, so such a compound's gap is typically 1 to 2 eV too narrow, and can close."], "caution": "Some of these results are doubtful; see the notes after them.", "structure": {"cell": {"a": 9.761, "c": 7.941}, "sites": [["Ag", "18f", -0.006, 0.2221, 0.3642], ["Ca", "3a", 0, 0, 0], ["F", "6c", 0, 0, 0.3049], ["F", "18f", 0.0472, 0.8031, 0.1074]], "relaxed_in": "r²SCAN", "starting_structure": "a calculated one from the Alexandria database"}, "values": {"gap_slope_with_pressure_meV_per_GPa": 9.3, "gap_slope_with_log_volume_eV": -0.43, "least_direct_gap_slope_with_log_volume_eV": -0.56, "hydrostatic_bulk_modulus_GPa": 45.8}, "ground_state": {"method": "r²SCAN", "program": "dft", "energy_above_hull_meV_per_atom": 63, "band_gap_eV": 1.16, "magnetic_order": "none"}, "notes_on_the_results": {"notes": ["With 2% less and more volume (steps of 0.02 in ln V), and the shape and atoms relaxed, the pressure changes by +0.93 and −0.90 GPa, which is a bulk modulus of 45.8 GPa. Each 1% of volume changes a by −0.16% and c by 1.32%.", "The r²SCAN gap changes by +8 meV when squeezed and by −9 meV when stretched, so dE/d ln V is −0.43 eV and dE/dP is 9.3 meV per GPa.", "The least direct gap changes by +12 meV when squeezed and by −11 meV when stretched, so its dE/d ln V is −0.56 eV and its dE/dP is 12.2 meV per GPa.", "In this method a strain lowers the structure's energy, so it is mechanically unstable, and these results are for it with its symmetry kept.", "A slope of under 1 eV in the volume is within the method's error, so even its sign is unsure."]}, "run_times": {"this_property": ["r²SCAN relaxation in a fixed cell, 5 runs (15 atoms, 176 k-points): from 9 s (2 steps) to 17 s (5 steps) on 16 vCPUs (AMD EPYC), summing to 67 s.", "r²SCAN single point with band energies, 3 runs (15 atoms, 54 k-points, bands at 41 k-points): 9 to 15 s each on 4 vCPUs (AMD EPYC), summing to 33 s.", "Together these used 20 vCPU-minutes."]}}